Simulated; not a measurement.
{"formula": "Co2MnSi", "space_group": "Fm-3m", "property": "dilute substitutional solute", "of": {"solute": "Al"}, "method": {"name": "r²SCAN supercell, relaxed in a fixed cell and corrected for its strain", "program": "dft", "known_error": "In pure non-magnetic metals, plain r²SCAN missed 22 measured heats of solution by 0.13 eV on average and up to 0.5, 32 changes of volume by 0.6 Å³ and up to 3.8, with transition metals' the worst, and 18 bindings with a vacancy by 0.07 eV and up to 0.2, and all three heats at saturation were 0.3 to 0.7 eV too high; no compound was checked; no magnet was checked in this functional."}, "notes": ["One atom of Al took the place of one of Si or Mn or Co in a ferromagnetic supercell of 64 atoms that repeats every 9.7 Å, and the atoms were relaxed in the fixed cell. Each of three unlike sites was calculated.", "No site between the atoms was calculated. Each relaxation kept its starting symmetry, so a lower form with less would have been missed. Zero-point motion and the entropy of vibrations are left out.", "The remaining notes are on the crystal's structure and ground state.", "r²SCAN can give a metal moments that are too large, or that the real one lacks, and can choose the wrong order."], "values": {"replaces": "Si", "heat_of_solution_from_its_element_eV": -1.13, "chemical_potential_of_the_replaced_atom_for_that_heat_from_its_element_eV": -1.51, "heat_of_solution_at_saturation_eV": -0.05, "change_of_volume_Å3_per_solute_atom": 1.6}, "structure": {"cell": {"a": 5.584}, "sites": [["Co", "8c", 0.25, 0.25, 0.25], ["Mn", "4a", 0, 0, 0], ["Si", "4b", 0.5, 0.5, 0.5]], "relaxed_in": "r²SCAN", "starting_structure": "a calculated one from the Materials Project"}, "ground_state": {"method": "r²SCAN", "program": "dft", "energy_above_hull_meV_per_atom": 0, "magnetic_order": "ferromagnetic"}, "notes_on_the_results": {"notes": ["Its heat of solution on Si is −1.13 eV, counted from fcc Al (space group Fm-3m), so dissolving it gives off heat. That is for the growth of the host that favours the solute most, with a chemical potential, counted from the element at 0 K, of −1.51 eV for Si, in equilibrium with solid MnCo₂ from our own calculations. It would be −1.09 eV on Mn and 0.55 eV on Co, in the growth that favours each. So those differences aren't site preferences. In a growth in which the host is poorest in Si, the Al prefers the site of Si to that of Mn by 0.59 eV. In a growth in which the host is poorest in Mn, the Al prefers the site of Mn to that of Si by 0.51 eV. In a growth in which the host is poorest in Co, the Al prefers the site of Mn to that of Si by 0.51 eV. At saturation the heat on Si is −0.05 eV, with chemical potentials, counted from the elements at 0 K, of −0.84 eV for Al and −1.27 eV for Si, in equilibrium with solid Mn₂Co₄AlSi from our own calculations. That heat depends on how stable solid Mn₂Co₄AlSi really is, for which only a predicted structure was used. With little or no cost even then, it may dissolve far beyond the dilute limit, or form a compound that isn't listed.", "Relaxing moves the nearest atoms: 8 Co by 0.04 Å outwards on average; 6 Mn by 0.01 Å inwards on average. By the cell's stress and the host's bulk modulus, each atom of Al would swell the crystal by 1.6 Å³, or 15% of a mean atom's volume. The Al has next to no moment. It changes the crystal's net moment by −1.00 μB."]}, "run_times": {"this_property": ["Choice of a supercell: 2 s on 16 vCPUs (Intel Xeon).", "r²SCAN single point, 3 runs (4 atoms, 3,456 k-points, spin-polarised): 6 to 8 s each on 4 vCPUs (AMD EPYC), summing to 21 s.", "r²SCAN single point, 3 runs (64 atoms, 6×6×6 k-mesh, spin-polarised): 79 s to 2.7 min each on 16 vCPUs (AMD EPYC), summing to 5.4 min.", "r²SCAN relaxation in a fixed cell, 6 runs (64 atoms, 3×3×3 k-mesh, spin-polarised): from 26 s (2 steps) to 78 s (5 steps) on 16 vCPUs (AMD EPYC), summing to 4.4 min.", "Together these used 2.6 vCPU-hours.", "Its runs, timed or not, include those on the perfect crystal, but not any shared ones behind its elements' energies and its competing phases."]}}